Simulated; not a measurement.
{"formula": "YCuTe2", "space_group": "P3m1", "property": "band gap", "method": {"name": "HSE06, without phonons or spin–orbit coupling, but for the values that name the coupling", "program": "dft", "known_error": "In our tests on 80 compounds of Cu or Ag, HSE06 missed the measured gap by 0.35 eV on average, and was usually too narrow."}, "notes": ["The change that spin–orbit coupling makes to the gap is from HSE06 made self-consistent with it."], "caution": "The crystal's structure or ground state is in some doubt; see the notes after the results.", "values": {"band_gap_eV": 1.13, "gap_type": "indirect", "valence_top_at": "Γ", "conduction_bottom_at": "L", "least_direct_gap_eV": 2.1, "least_direct_gap_at": "Γ", "band_gap_with_spin_orbit_eV": 0.87, "least_direct_gap_with_spin_orbit_eV": 1.84}, "measured": ["Measured on YCuTe2 (low-temperature trigonal, P-3m1): band gap 0.6 eV (ceramic)."], "structure": {"cell": {"a": 4.323, "c": 6.856}, "sites": [["Y", "1a", 0, 0, 0], ["Cu", "1b", "1/3", "2/3", 0.3732], ["Te", "1b", "1/3", "2/3", 0.7523], ["Te", "1c", "2/3", "1/3", 0.2771]], "relaxed_in": "r²SCAN+rVV10", "starting_structure": "a calculated one from the Open Quantum Materials Database"}, "ground_state": {"method": "r²SCAN+rVV10", "program": "dft", "energy_above_hull_meV_per_atom": 29, "band_gap_eV": 0.76, "band_gap_with_spin_orbit_eV": 0.53, "magnetic_order": "none"}, "notes_on_the_results": {"notes": ["The remaining notes are on the crystal's structure and ground state.", "Another structure of this formula, one from the Materials Project in space group P2/m, lies 7 meV per atom below the crystal."]}, "run_times": {"this_property": ["HSE06 single point with band energies, 2 runs (4 atoms): 8 s (36 k-points, bands at 1 k-point) and 20 s (196 k-points, bands at 4 k-points) on 16 vCPUs (AMD EPYC).", "HSE06 single point (4 atoms, 196 k-points): 31 s on 16 vCPUs (AMD EPYC).", "HSE06+SOC single point with band energies (4 atoms, 36 k-points, bands at 1 k-point): 42 s on 16 vCPUs (AMD EPYC).", "Together these used 27 vCPU-minutes."]}}